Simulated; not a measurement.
{"formula": "Sr2CrNpO6", "space_group": "I4/m", "property": "effective masses", "method": {"name": "r²SCAN+U without spin–orbit coupling or phonons, as the bare bands' conductivity masses, averaged over each edge's carriers at 300 K", "program": "The DFT code and BoltzTraP2 26.3.1"}, "notes": ["A carrier's mass is the harmonic mean over directions.", "The distance to the next band is the least at one k-point, among the states within 0.1 eV of the edge.", "The masses are averaged over magnetic domains.", "The moments are held in their order, which a real crystal may have lost at 300 K. Another order, even of nearly the same energy, can halve or double a heavy mass.", "Values are capped at 50 mₑ. A heavier mass is only rough, and the interpolation's noise can make it far too light.", "These masses can depend strongly on the U, and with the same U two codes differed by a quarter in one of our tests. Real carriers in such a crystal may hop as small polarons, which are left out.", "In reality an actinide's 5f bands are much changed by spin–orbit coupling and by correlation, which are left out, so the figures for any edge that is made of them are only a rough guide.", "The remaining notes are on the crystal's structure and ground state.", "A partly filled 5f shell has several states in r²SCAN, and a calculation can end in one that is up to 0.1 eV per atom above the lowest, with another gap and another ranking of the magnetic orders.", "The ground state's moments on neptunium are the spins alone, without the orbital moments that spin–orbit coupling brings. The real moments on neptunium, and their order, may be quite different, or they may vanish.", "r²SCAN puts the filled 5f levels of neptunium too high and the empty ones too low, so the real gap may be much wider than r²SCAN's, as it was by 1.5 to 2 eV in our tests of three dioxides.", "With spin–orbit coupling a gap in r²SCAN+U is usually too narrow, so it needn't be nearer the real one than the gap without.", "r²SCAN+U can choose the wrong magnetic order, or give one to a crystal that really has none."], "caution": "Some of these results are doubtful; see the notes after them.", "structure": {"cell": {"a": 5.674, "c": 8.324}, "sites": [["Sr", "4d", 0, 0.5, 0.25], ["Cr", "2a", 0, 0, 0], ["Np", "2b", 0, 0, 0.5], ["O", "4e", 0, 0, 0.2389], ["O", "8h", 0.1917, 0.2951, 0]], "relaxed_in": "r²SCAN+U (U = 1 eV on Cr)", "starting_structure": "a calculated one, made by putting other elements into a structure from the Materials Project or the Crystallography Open Database and relaxing it with the learned potential PET-OMat"}, "values": {"electron_mass_mₑ": 14, "electron_masses_by_direction_mₑ": {"in the ab plane": 9.7, "along c": "over 50"}, "electron_density_of_states_mass_mₑ": 13, "effective_density_of_conduction_states_at_300_K_per_cm3": 1.2e+21, "distance_to_the_next_conduction_band_of_its_spin_eV": 0.01, "hole_mass_mₑ": 24, "hole_masses_by_direction_mₑ": {"in the ab plane": 32, "along c": 15}, "hole_density_of_states_mass_mₑ": 13, "effective_density_of_valence_states_at_300_K_per_cm3": 1.2e+21, "distance_to_the_next_valence_band_of_its_spin_eV": 0.62}, "ground_state": {"method": "r²SCAN+U", "program": "dft", "energy_above_hull_meV_per_atom": 11, "magnetic_order": "antiferromagnetic"}, "notes_on_the_results": {"notes": ["Spin–orbit coupling, which is left out, takes much of r²SCAN+U's gap, so the real masses may be far from these, and even several times lighter.", "Electrons: 9.69 mₑ in the ab plane and 74 along c, with a harmonic mean of 13.6. Their density-of-states mass, with all bands and valleys, is 13.4 mₑ. At the edge's own wavevector, the next band of its spin lies 0.19 eV higher. Among the states within 0.1 eV of the edge, that vertical distance falls to about 0.01 eV.", "The gap of these bands, 1.03 eV, is well under HSE06's, 3.09, so their edges may be other states than the real ones, or have other shapes.", "The magnetic cell is twice as large as the crystal's primitive cell. That folds the bands, so the next band can be the same one, brought from another wavevector.", "The remaining notes are on the crystal's structure and ground state.", "In its magnetic order, a distortion strains the crystal by up to 0.2%, which is averaged out in the structure that is given."], "on_the_method": {"known_error": "We have no test on magnets or on bands as narrow as its electrons' and holes', whose masses depend strongly on the functional and the U, and whose real carriers often hop as small polarons."}}, "run_times": {"this_property": ["r²SCAN+U single point with band energies, 4 runs (20 atoms, 150 k-points, spin-polarised): from 64 s (bands at 57 k-points) to 3.3 min (bands at 320 k-points) on 16 vCPUs (Intel Xeon), summing to 9.2 min.", "BoltzTraP2, band interpolation and Boltzmann transport (20 atoms, 10 bands, 314 irreducible k-points): 4 s on 4 vCPUs (AMD EPYC).", "Together these used 2.4 vCPU-hours."]}}